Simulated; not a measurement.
{"formula": "Ta3V3Ir2", "space_group": "R32", "property": "Mössbauer parameters", "of": {"nucleus": "193Ir"}, "method": {"name": "r²SCAN", "program": "dft", "known_error": "These runs use's own PAW data, which differ from the ground state's."}, "notes": ["Spin–orbit coupling is left out, which can move the gradients at and beside Ta and Ir. In our tests it moved some heavy elements' by next to nothing, and Bi's in Bi₂Se₃ by over half."], "structure": {"cell": {"a": 7.01, "c": 8.614}, "sites": [["Ta", "9d", 0.7471, 0, 0], ["V", "9e", 0.2468, 0, 0.5], ["Ir", "6c", 0, 0, 0.2521]], "relaxed_in": "r²SCAN", "starting_structure": "a calculated one from the Open Quantum Materials Database"}, "values": {"sites": {"Ir": {"isomer_shift_mm_per_s": 1.87, "quadrupole_splitting_mm_per_s": 0.07, "Vzz_1e21_V_per_m2": 0.44, "asymmetry": 0, "Vzz_axis": "along c"}}}, "ground_state": {"method": "r²SCAN", "program": "dft", "energy_above_hull_meV_per_atom": 26, "magnetic_order": "none"}, "notes_on_the_results": {"notes": ["The parameters are for atoms at rest. Velocities are for the γ ray of 73 keV. The splitting has the sign of eQVzz, for the ground level's tabulated quadrupole moment Q of +751 mb (Stone, IAEA, INDC(NDS)-0833, 2021).", "By Löwdin's projections in the DFT code, Ir's d orbitals hold 7.82 electrons, and dxy + dx²−y² − (dxz + dyz)/2 − dz² is 0.00, with z along the axis of Vzz. These counts move charge from anions to cations, so they compare only between sites with like neighbours, and to about 0.03 electron. A positive imbalance makes Vzz more positive, but uneven p orbitals, which aren't counted, often outweigh it.", "The isomer shift is against Ir metal, from the density at the nucleus by a straight line that is fitted to the measured shifts of 7 sites. So few sites make the known error itself unsure, and five of them are complex ions, which we calculated in salts of our own choice."]}, "run_times": {"this_property": ["r²SCAN single point with electric field gradients (8 atoms, 3,456 k-points): 2.4 min on 4 vCPUs (Intel Xeon).", "r²SCAN single point with electric field gradients on a coarser k-mesh as a check (8 atoms, 1,458 k-points): 66 s on 4 vCPUs (Intel Xeon).", "r²SCAN single point (8 atoms, 686 k-points): 35 s on 4 vCPUs (AMD EPYC).", "Together these used 16 vCPU-minutes."]}}